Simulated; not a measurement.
{"series": "Ions by the loss of Cp from MCp(CNMe), in the gas", "what_changes": "the central atom, M", "about": "These values are gathered from the members' own records, and the series may have further members that aren't given here. A pair of members is compared in the methods that have both. The methods disagree on it if two put it in opposite orders, each by more than any stated margin, and it's otherwise too close to tell if one is within that margin. Signs are counted likewise. A percentage is null where the mean size is within the margin. Agreement between methods doesn't show that they're right.", "quantities": [{"quantity": "the threshold at 0 K of dissociative attachment, with the electron on what is lost, in eV", "methods_and_checks": ["A threshold is the least energy that an electron has to bring for the parts at rest, with no barrier or resonance calculated, and a negative one means that the step gives out energy. Single points in PySCF, in a triple-zeta basis with diffuse functions (quadruple zeta for CCSD(T)), on ωB97X-D3(BJ) structures, with a shared spin–orbit shift and, unless the value is vertical, zero-point energy. A member may never have been made. Each ion has the lowest form that any start reached. Other isomers weren't searched for, and may lie lower. Thresholds of attachment aren't checked against measurements."], "members": [{"member": "e⁻ + CoCp(CNMe) → Co(CNMe) + Cp⁻", "note": "In ωB97M-V, Co(CNMe) is a mixture of spins (⟨S²⟩ is 1.44, against 0.75 for a pure doublet), and no energy is corrected for that.", "ωB97M-V": 2.03, "PBE0-D3(BJ)": 2.07, "r²SCAN-D4": 2.17, "B2GP-PLYP-D3(BJ)": 2.24}, {"member": "e⁻ + RhCp(CNMe) → Rh(CNMe) + Cp⁻", "note": "The singlet of RhCp(CNMe) lies too close to its triplet to be sure of its spin.", "ωB97M-V": 1.07, "PBE0-D3(BJ)": 1.2, "r²SCAN-D4": 1.37, "B2GP-PLYP-D3(BJ)": 1.11}, {"member": "e⁻ + IrCp(CNMe) → Ir(CNMe) + Cp⁻", "note": "The methods disagree on the spin of IrCp(CNMe): the singlet is lower in B2GP-PLYP-D3(BJ), by up to 0.11 eV. The relaxed IrCp(CNMe) is taken as the triplet in every method.", "ωB97M-V": 1.38, "PBE0-D3(BJ)": 1.44, "r²SCAN-D4": 1.48, "B2GP-PLYP-D3(BJ)": 1.38}, {"member": "e⁻ + CuCp(CNMe) → Cu(CNMe) + Cp⁻", "ωB97M-V": 1.95, "PBE0-D3(BJ)": 1.93, "r²SCAN-D4": 2.1, "B2GP-PLYP-D3(BJ)": 2.11}], "agreement": {"margin": 0.05, "all methods": {"on_each_member's_sign": {"agree": 4, "disagree": 0}, "on_each_pair's_order": {"agree": 6, "disagree": 0}}, "PBE0-D3(BJ) against ωB97M-V": {"on_each_member's_sign": {"agree": 4, "disagree": 0}, "on_each_pair's_order": {"agree": 6, "disagree": 0}, "mean_difference": 0.0525, "mean_absolute_difference_as_percent_of_the_mean_size": 3.9, "mean_absolute_difference_in_changes_between_members_as_percent_of_their_mean_size": 13.6}, "r²SCAN-D4 against ωB97M-V": {"on_each_member's_sign": {"agree": 4, "disagree": 0}, "on_each_pair's_order": {"agree": 6, "disagree": 0}, "mean_difference": 0.173, "mean_absolute_difference_as_percent_of_the_mean_size": 10.7, "mean_absolute_difference_in_changes_between_members_as_percent_of_their_mean_size": 17.7}, "B2GP-PLYP-D3(BJ) against ωB97M-V": {"on_each_member's_sign": {"agree": 4, "disagree": 0}, "on_each_pair's_order": {"agree": 6, "disagree": 0}, "mean_difference": 0.103, "mean_absolute_difference_as_percent_of_the_mean_size": 6.4, "mean_absolute_difference_in_changes_between_members_as_percent_of_their_mean_size": 21.7}}}, {"quantity": "the threshold at 0 K of dissociative ionisation, in eV", "methods_and_checks": ["A threshold is the least energy that an electron has to bring for the parts at rest, with no barrier or resonance calculated, and a negative one means that the step gives out energy. Single points in PySCF, in a triple-zeta basis with diffuse functions (quadruple zeta for CCSD(T)), on ωB97X-D3(BJ) structures, with a shared spin–orbit shift and, unless the value is vertical, zero-point energy. A member may never have been made. Each ion has the lowest form that any start reached. Other isomers weren't searched for, and may lie lower. The check that follows covers only the members that are marked as within it. On 16 measured thresholds of dissociative ionisation (of halomethanes, three hydrides and three carbonyls), ωB97M-V is off by a mean of 0.25 eV (2.1%), which passes the limit of 3% that was set beforehand, as do its trends."], "members": [{"member": "e⁻ + CoCp(CNMe) → Co(CNMe)⁺ + Cp + 2 e⁻", "ωB97M-V": 9.29, "PBE0-D3(BJ)": 9.43, "r²SCAN-D4": 9.88, "B2GP-PLYP-D3(BJ)": 9.61}, {"member": "e⁻ + RhCp(CNMe) → Rh(CNMe)⁺ + Cp + 2 e⁻", "note": "The singlet of RhCp(CNMe) lies too close to its triplet to be sure of its spin.", "ωB97M-V": 9.27, "PBE0-D3(BJ)": 9.44, "r²SCAN-D4": 9.73, "B2GP-PLYP-D3(BJ)": 9.62}, {"member": "e⁻ + IrCp(CNMe) → Ir(CNMe)⁺ + Cp + 2 e⁻", "note": "The methods disagree on the spin of IrCp(CNMe): the singlet is lower in B2GP-PLYP-D3(BJ), by up to 0.11 eV. The relaxed IrCp(CNMe) is taken as the triplet in every method.", "ωB97M-V": 10.31, "PBE0-D3(BJ)": 10.47, "r²SCAN-D4": 10.64, "B2GP-PLYP-D3(BJ)": 10.68}, {"member": "e⁻ + CuCp(CNMe) → Cu(CNMe)⁺ + Cp + 2 e⁻", "ωB97M-V": 9.07, "PBE0-D3(BJ)": 9.17, "r²SCAN-D4": 9.61, "B2GP-PLYP-D3(BJ)": 9.38}], "agreement": {"margin": 0.05, "all methods": {"on_each_member's_sign": {"agree": 4, "disagree": 0}, "on_each_pair's_order": {"agree": 5, "disagree": 0, "too_close_to_tell": 1}}, "PBE0-D3(BJ) against ωB97M-V": {"on_each_member's_sign": {"agree": 4, "disagree": 0}, "on_each_pair's_order": {"agree": 5, "disagree": 0, "too_close_to_tell": 1}, "mean_difference": 0.143, "mean_absolute_difference_as_percent_of_the_mean_size": 1.5, "mean_absolute_difference_in_changes_between_members_as_percent_of_their_mean_size": 6.1}, "r²SCAN-D4 against ωB97M-V": {"on_each_member's_sign": {"agree": 4, "disagree": 0}, "on_each_pair's_order": {"agree": 5, "disagree": 0, "too_close_to_tell": 1}, "mean_difference": 0.48, "mean_absolute_difference_as_percent_of_the_mean_size": 5.1, "mean_absolute_difference_in_changes_between_members_as_percent_of_their_mean_size": 23.0}, "B2GP-PLYP-D3(BJ) against ωB97M-V": {"on_each_member's_sign": {"agree": 4, "disagree": 0}, "on_each_pair's_order": {"agree": 5, "disagree": 0, "too_close_to_tell": 1}, "mean_difference": 0.337, "mean_absolute_difference_as_percent_of_the_mean_size": 3.6, "mean_absolute_difference_in_changes_between_members_as_percent_of_their_mean_size": 5.6}}}, {"quantity": "the threshold at 0 K of dissociative attachment, with the electron on what remains, in eV", "methods_and_checks": ["A threshold is the least energy that an electron has to bring for the parts at rest, with no barrier or resonance calculated, and a negative one means that the step gives out energy. Single points in PySCF, in a triple-zeta basis with diffuse functions (quadruple zeta for CCSD(T)), on ωB97X-D3(BJ) structures, with a shared spin–orbit shift and, unless the value is vertical, zero-point energy. A member may never have been made. Each ion has the lowest form that any start reached. Other isomers weren't searched for, and may lie lower. Thresholds of attachment aren't checked against measurements."], "members": [{"member": "e⁻ + CoCp(CNMe) → Co(CNMe)⁻ + Cp", "note": "The methods disagree on the spin of Co(CNMe)⁻: the singlet is lower in B2GP-PLYP-D3(BJ), by up to 0.34 eV. The relaxed Co(CNMe)⁻ is taken as the triplet in every method. The double hybrid lies 0.87 eV outside the other functionals' range for this value. Either side may be wrong, as where one determinant describes a species badly. Its own record has more doubts.", "ωB97M-V": 3.5, "PBE0-D3(BJ)": 3.33, "r²SCAN-D4": 3.23, "B2GP-PLYP-D3(BJ)": 4.36}, {"member": "e⁻ + RhCp(CNMe) → Rh(CNMe)⁻ + Cp", "note": "The singlet of RhCp(CNMe) lies too close to its triplet to be sure of its spin.", "ωB97M-V": 2.47, "PBE0-D3(BJ)": 2.21, "r²SCAN-D4": 2.04, "B2GP-PLYP-D3(BJ)": 1.77}, {"member": "e⁻ + IrCp(CNMe) → Ir(CNMe)⁻ + Cp", "note": "The methods disagree on the spin of IrCp(CNMe): the singlet is lower in B2GP-PLYP-D3(BJ), by up to 0.11 eV. The relaxed IrCp(CNMe) is taken as the triplet in every method.", "ωB97M-V": 2.63, "PBE0-D3(BJ)": 2.35, "r²SCAN-D4": 2.19, "B2GP-PLYP-D3(BJ)": 2.06}, {"member": "e⁻ + CuCp(CNMe) → Cu(CNMe)⁻ (as loosely held pieces) + Cp", "note": "Cu(CNMe)⁻ has 1 stretched or broken Cu–C bond (6.15 Å). Without the long bond, its pieces are Cu (Hirshfeld charge -0.84) and C2H3N (Hirshfeld charge -0.16). So this value isn't comparable with an intact ion's.", "ωB97M-V": 2.84, "PBE0-D3(BJ)": 2.86, "r²SCAN-D4": 3.2, "B2GP-PLYP-D3(BJ)": 3.2}], "agreement": {"margin": 0.05, "all methods": {"on_each_member's_sign": {"agree": 4, "disagree": 0}, "on_each_pair's_order": {"agree": 5, "disagree": 0, "too_close_to_tell": 1}}, "PBE0-D3(BJ) against ωB97M-V": {"on_each_member's_sign": {"agree": 4, "disagree": 0}, "on_each_pair's_order": {"agree": 6, "disagree": 0}, "mean_difference": -0.172, "mean_absolute_difference_as_percent_of_the_mean_size": 6.4, "mean_absolute_difference_in_changes_between_members_as_percent_of_their_mean_size": 30.0}, "r²SCAN-D4 against ωB97M-V": {"on_each_member's_sign": {"agree": 4, "disagree": 0}, "on_each_pair's_order": {"agree": 5, "disagree": 0, "too_close_to_tell": 1}, "mean_difference": -0.195, "mean_absolute_difference_as_percent_of_the_mean_size": 13.1, "mean_absolute_difference_in_changes_between_members_as_percent_of_their_mean_size": 77.6}, "B2GP-PLYP-D3(BJ) against ωB97M-V": {"on_each_member's_sign": {"agree": 4, "disagree": 0}, "on_each_pair's_order": {"agree": 6, "disagree": 0}, "mean_difference": -0.0125, "mean_absolute_difference_as_percent_of_the_mean_size": 21.8, "mean_absolute_difference_in_changes_between_members_as_percent_of_their_mean_size": 170.0}}}]}